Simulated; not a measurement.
{"formula": "Sr2IBr3", "space_group": "R-3m", "property": "relaxed structure and formation energy", "method": {"name": "r²SCAN+rVV10", "program": "dft", "known_error": "On layered crystals in our tests, it missed measured formation enthalpies by 0.08 eV per atom and volumes by 1.9% on average. Its competing phases and elements may have used any of our builds. Put on one zero, their energies agreed within 0.13 meV per atom in nine of ten, but about one magnetic run in fifty ended in another state."}, "notes": ["A learned potential took the relaxation's first steps, and DFT finished it. No distortion of lower symmetry was looked for, except any that an order of spins or orbitals brings, so the crystal may be unstable against one.", "The values with spin–orbit coupling rest on a further run, with no atom moved. All the others leave it out.", "The hull is built from a list of measured and predicted phases of these elements, in the same method. Most of those were relaxed by a learned potential and then loosely by DFT, which in a few left the potential's cell as it was.", "A label such as Sr1 counts that element's sites, in the structure's order.", "Our list of phases has no other structure of this formula, so none was compared.", "The gap of a halide in r²SCAN+rVV10 is typically 25 to 35% too narrow, by our tests.", "With spin–orbit coupling a gap in r²SCAN+rVV10 is usually too narrow, so it needn't be nearer the real one than the gap without."], "values": {"formation_energy_eV_per_atom": -2.253, "energy_above_hull_meV_per_atom": 66, "cohesive_energy_eV_per_atom": 3.88, "band_gap_eV": 4.52, "gap_is_direct": true, "least_direct_gap_eV": 4.52, "density_g_per_cm3": 3.87, "volume_Å3_per_atom": 38.74, "magnetic_order": "none", "formation_energy_with_spin_orbit_eV_per_atom": -2.245, "band_gap_with_spin_orbit_eV": 4.35, "least_direct_gap_with_spin_orbit_eV": 4.35, "dimensions_of_bonding": 2, "is_polar": false, "nearest_neighbours_Å": {"Sr–Br": 3.05, "Sr–I": 3.27}, "neighbours": {"Sr1": "6 Br at 3.10 Å [SrBr₆ octahedron, angles 81 to 99°]", "Sr2": "4 Br at 3.05 Å and 2 I at 3.27 Å [SrBr₄I₂ octahedron, angles 83 to 97°]", "I": "3 Sr at 3.27 Å", "Br": "3 Sr (2 at 3.05 and 1 at 3.10 Å)"}, "lowest_mixture_of_other_formulas": [{"formula": "SrBr2", "space_group": "P4/n", "share_of_atoms": 0.5, "formation_energy_eV_per_atom": -2.424, "structure_is_from": "the Materials Project"}, {"formula": "SrIBr", "space_group": "Pnma", "share_of_atoms": 0.5, "formation_energy_eV_per_atom": -2.214, "structure_is_from": "our own calculations"}], "energy_above_that_mixture_meV_per_atom": 66}, "structure": {"cell": {"a": 9.283, "c": 18.686}, "sites": [["Sr", "3a", 0, 0, 0], ["Sr", "9e", 0.5, 0, 0], ["I", "6c", 0, 0, 0.2329], ["Br", "18h", 0.1642, 0.8358, 0.5873]], "relaxed_in": "r²SCAN+rVV10", "before_relaxation": {"source": "a calculated one from the Alexandria database", "space_group": "R-3m", "cell": {"a": 9.352, "c": 20.808}, "sites": [["Sr", "3a", 0, 0, 0], ["Sr", "9e", 0.5, 0, 0], ["I", "6c", 0, 0, 0.2417], ["Br", "18h", 0.1655, 0.8345, 0.5942]]}}, "notes_on_the_results": {"notes": ["Through its 6 Br, Sr1 shares edges with 6 Sr. Through its 2 I and 4 Br, Sr2 shares edges with 6 Sr.", "The strongest bonds, judged by their lengths, form layers, and the shortest contact between those is I–Br at 3.95 Å.", "The formation energy is relative to fcc Sr (ferromagnetic in r²SCAN+rVV10, unlike the real metal; the moments lower that metal by about 8 meV per Sr atom), solid I₂ and solid Br₂.", "No moments survive from a start with parallel spins.", "The band gap is direct, at Γ."]}, "run_times": {"relaxation_and_ground_state": ["The learned potential PET-MAD, first guess at the structure, which DFT may not use (12 atoms): 11 s on 4 vCPUs (Intel Xeon).", "r²SCAN+rVV10 single point, 2 runs (12 atoms, 3×3×3 k-mesh): 5 s and 9 s (spin-polarised) on 4 vCPUs (AMD EPYC).", "r²SCAN+rVV10 relaxation (12 atoms, 3×3×3 k-mesh, 7 steps): 43 s on 4 vCPUs (Intel Xeon).", "r²SCAN+rVV10 relaxation (12 atoms, 80 k-points, 2 steps): 8 s on 16 vCPUs (AMD EPYC).", "r²SCAN+rVV10 single point with band energies (12 atoms, 3×3×3 k-mesh, bands at 35 k-points): 6 s on 16 vCPUs (AMD EPYC).", "r²SCAN+rVV10 single point with band energies (12 atoms, 3×3×3 k-mesh, bands at 3 k-points): 21 s on 4 vCPUs (Intel Xeon).", "r²SCAN+rVV10+SOC single point with band energies, 2 runs (12 atoms, 3×3×3 k-mesh): 11 s (bands at 8 k-points) and 24 s (with a search for the band edges over many further k-points) on 16 vCPUs.", "Together these used 19 vCPU-minutes."]}}